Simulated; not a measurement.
{"series": "Guests making the same hops into vacancies of amorphous Ti₃₈B₂₅N₃₇, in which only the guest changes", "guest": "Ga", "host": "amorphous Ti₃₈B₂₅N₃₇", "what": "One Ga atom on a site of Ti, hopping into a vacancy of that site's element beside it. A real glass needn't diffuse by vacancies, which can close up, above all when it's warm.", "method": "Plane-wave PAW DFT in our DFT code, in neutral cells at the host's own lattice, with a Gaussian smearing of 0.1 eV and no vibrational terms. r²SCAN relaxed the atoms to about 0.025 eV/Å, and ran climbing-image elastic bands to 0.06, at the one k-point (¼, ¼, ¼) and without the program's default test that a top has only one unstable direction. Its energies are single points with a search for lower electronic states, on a shifted 2×2×2 mesh, with a smooth cutoff centred on 510 eV, and are extrapolated to no smearing. PBEsol and RPBE have the same structures, scaled to the host's volume in that functional, with no relaxation or search of their own, so a very low barrier can come out negative. They start from r²SCAN's state, or for a foreign guest from V to Ni afresh, with a moment on it.", "search": "The learned potential PET-MAD-S 1.6 tried 24 random vacancies, each with up to three of its nearest like atoms. 24 stayed open at both ends of a hop with a barrier, and each took its easiest such hop. r²SCAN ran 12 of them for the host's own atom, and these are among those that it confirmed. So they aren't a fair sample of all its sites, and probably favour that atom over a guest. A guest starts from that atom's band. The potential also relaxed three bowed paths for it, and r²SCAN ran the lowest that went another way, if that was about as low. Other neighbours' hops, and the vacancy's way back round the guest, weren't tried.", "definitions": "The substitution energy is that of exchanging a host atom for the guest, with both elements as reservoirs. It and the binding count from any lower state to which the host relaxed once its atom was put back (host_settled_by_eV). A vacancy's formation energy is against its own element too. The binding is positive where the guest makes the vacancy cheaper to form. The barrier is the path's top over its start. The activation over the host's own atom is the guest's barrier, less that atom's on the same hop and less the binding. An element's reference is its crystal, relaxed in each functional: orthorhombic (α) Ga; hexagonal close-packed Ti. A rate is (kT/h) exp(−barrier/kT), with that prefactor assumed, for a guest that is already at the start. It ignores the hop back, and so is no rate of diffusion. Neighbours lie within 0.45 Å of the sum of the two covalent radii. Charges and volumes are Bader's, and are null where the program warned of unstable basins at or beside the guest, and for Be, whose charges proved erratic. Moments are Hirshfeld's, and in a host that is otherwise no magnet a small one on the cell alone may be an artefact. atoms_near lists those within 3.6 Å of the guest, by their x, y and z from it in Å. band is at the one k-point, and gives each image's distance of the guest from its start in Å, and its energy in eV. Of the other bands, an unfinished one was usually stopped as too high, so its top is no saddle, and one to no well ends under 0.05 eV below its top. band's_warnings are the program's own codes. estimated_change_at_a_relaxed_volume_eV comes from the pressures and the bulk modulus, and isn't included in any value.", "lab_check": "This sort of host hasn't been checked. In metallic glasses, changes between guests in the main method's mean activation over the host's own atom missed those in measured activation energies of diffusion by 105% of their size.", "known_errors": "Sites differ, and one guest's barriers in one host scatter by a median 60% of their mean. A missed path leaves a barrier too high. Twice as many bowed paths from another seed moved 48 barriers by a mean of 0.000 eV (0.0% of their mean size). Going from the one k-point to the mesh moved 1309 barriers of voids and vacancies by a mean of 0.05 eV (5% of their mean size), and a 3×3×3 mesh then moved 16 voids' barriers by a mean of 0.02 eV (1% of their mean size). VASP's r²SCAN, on the same structures, differed from 23 barriers by a mean of 0.005 eV (0.5% of their mean size). The test of a top's order left 13 voids' barriers unchanged, 12 of them in metallic glasses. Three more, in trial cells of nitrides, gave no comparison, as the repeat found a lower start. No larger cell was tried.", "the_host": {"cells": "3 periodic cells with no surface, chosen from four or five for a low energy and no strong Bragg peak, though so small a cell can be partly ordered or demixed. Learned potentials quenched them from the melt (NEP89, under 1 GPa, at about 7 and 8 K/ps; PET-MAD-S 1.6 at about 300 K/ps), with springs to keep hot anions from pairing. The learned PET-MAD-S 1.6 annealed each briefly and kept whichever of 400 or more local disturbances, swaps of unlike atoms among them, lowered it, and r²SCAN relaxed it to about zero stress. Such a glass can still settle further, and a deposited film can be more porous, less pure or crystalline.", "atoms_in_a_cell": {"B": 30, "N": 45, "Ti": 45}, "in_r²SCAN_without_spin": {"density_g_cm3": 4.27, "one_cell's_rough_bulk_modulus_GPa": 180, "states_at_the_Fermi_level_per_eV_and_atom": 0.31, "mean_Bader_charges_e": {"B": 0.27, "N": -1.88, "Ti": 1.7}}}, "over_the_hops": {"on_Ti_sites": {"substitution_energy_eV": {"count": 4, "mean": {"r²SCAN": 3.42, "PBEsol": 3.35, "RPBE": 3.24}, "r²SCAN's_range": [2.93, 3.83], "r²SCAN's_standard_error": 0.19, "methods'_agreement_beyond_0.05_eV": {"on_each_member's_sign": {"agree": 4, "disagree": 0}, "on_each_pair's_order": {"agree": 6, "disagree": 0}}}, "binding_to_the_vacancy_eV": {"count": 3, "mean": {"r²SCAN": 0.06, "PBEsol": 0.02, "RPBE": 0.05}, "r²SCAN's_range": [-0.26, 0.26], "r²SCAN's_standard_error": 0.16, "methods'_agreement_beyond_0.05_eV": {"on_each_member's_sign": {"agree": 3, "disagree": 0}, "on_each_pair's_order": {"agree": 3, "disagree": 0}}}, "barrier_eV": {"count": 3, "mean": {"r²SCAN": 0.58, "PBEsol": 0.51, "RPBE": 0.51}, "r²SCAN's_range": [0.2], "r²SCAN's_standard_error": 0.36, "methods'_agreement_beyond_0.05_eV": {"on_each_member's_sign": {"agree": 3, "disagree": 0}, "on_each_pair's_order": {"agree": 2, "disagree": 1}}}, "activation_over_the_host's_own_atom_eV": {"count": 3, "mean": {"r²SCAN": -0.73, "PBEsol": -0.8, "RPBE": -0.74}, "r²SCAN's_range": [-1.09], "r²SCAN's_standard_error": 0.19, "methods'_agreement_beyond_0.05_eV": {"on_each_member's_sign": {"agree": 3, "disagree": 0}, "on_each_pair's_order": {"agree": 3, "disagree": 0}}}}}, "hops": [{"hop": 1, "cell": 1, "between_sites_of": "Ti", "doubts": ["Some of these results are doubtful; see the notes after them."], "barrier_eV": {"PBEsol": 1.16, "RPBE": 1.2}, "end_over_start_eV": {"r²SCAN": 1.28, "PBEsol": 1.15, "RPBE": 1.2}, "substitution_energy_eV": {"r²SCAN": 2.93, "PBEsol": 2.84, "RPBE": 2.79}, "binding_to_the_vacancy_eV": {"r²SCAN": 0.18, "PBEsol": 0.07, "RPBE": 0.12}, "activation_over_the_host's_own_atom_eV": {"PBEsol": -0.49, "RPBE": -0.42}, "barrier_of_the_host's_own_atom_eV": {"r²SCAN": 1.59, "PBEsol": 1.57, "RPBE": 1.51}, "vacancy's_formation_energy_with_no_guest_eV": {"PBEsol": 3.95, "RPBE": 3.15}, "log10_of_the_hop's_rate_per_s": {"100 °C": {"r²SCAN": -4.8, "PBEsol": -2.7, "RPBE": -3.3, "spread": 2.1}, "400 °C": {"r²SCAN": 3.4, "PBEsol": 4.5, "RPBE": 4.1, "spread": 1.1}}, "in_r²SCAN": {"with_no_vacancy": {"distance_from_the_site_Å": 0.5, "neighbours": {"B": {"count": 1, "shortest_Å": 2.42, "mean_Å": 2.42}, "N": {"count": 2, "shortest_Å": 2.01, "mean_Å": 2.04}, "Ti": {"count": 6, "shortest_Å": 2.73, "mean_Å": 2.89}}, "charge_e": 0.57, "volume_Å³": 15.2, "moment_μB": 0.0}, "at_the_start": {"neighbours": {"B": {"count": 2, "shortest_Å": 2.33, "mean_Å": 2.34}, "N": {"count": 2, "shortest_Å": 2.02, "mean_Å": 2.03}, "Ti": {"count": 5, "shortest_Å": 2.7, "mean_Å": 2.84}}, "charge_e": 0.75, "volume_Å³": 14.0, "moment_μB": 0.0, "atoms_near": "N -1.22 1.48 0.63; N -1.38 -1.34 0.68; B 0.05 -0.59 -2.25; B 2.15 0.58 0.72; N 1.79 1.91 0.26; Ti -0.81 -2.42 -0.89; Ti 2.11 -1.38 -1.17; Ti -2.65 0.08 0.99; Ti 0.10 2.89 -0.44; Ti 1.59 -1.12 2.26; N -0.95 2.30 -1.93; Ti -1.93 0.69 -2.61; B 0.62 -2.08 -2.68"}, "at_the_top": {"neighbours": {"B": {"count": 1, "shortest_Å": 2.08, "mean_Å": 2.08}, "N": {"count": 3, "shortest_Å": 1.98, "mean_Å": 2.06}, "Ti": {"count": 5, "shortest_Å": 2.66, "mean_Å": 2.93}}, "charge_e": 1.41, "volume_Å³": 10.0, "moment_μB": 0.0, "cell's_moment_μB": 0.3, "atoms_near": "N -1.61 1.15 -0.07; N 0.82 0.61 1.79; B -0.90 -1.73 -0.72; N 1.75 -1.07 -0.61; N -0.09 0.41 -2.41; B -1.02 -0.70 -2.22; Ti -0.86 1.89 1.66; B 1.43 -0.66 2.30; Ti 1.16 -2.51 0.49; N 1.99 1.72 -1.01; Ti -2.81 -0.37 -0.88; Ti 1.04 -1.46 -2.41; Ti 2.10 2.27 0.90; Ti 3.16 0.14 -1.03; B -0.34 -3.20 -1.02; Ti -1.73 1.79 -2.40; N -2.39 0.57 2.46; Ti 1.50 1.38 -2.96"}, "moving_most_across_the_top": "the guest", "at_the_end": {"neighbours": {"B": {"count": 2, "shortest_Å": 2.13, "mean_Å": 2.29}, "N": {"count": 4, "shortest_Å": 2.01, "mean_Å": 2.12}, "Ti": {"count": 6, "shortest_Å": 2.69, "mean_Å": 2.98}}, "charge_e": 1.46, "volume_Å³": 9.6, "moment_μB": 0.0, "cell's_moment_μB": 0.4}, "jump_Å": 2.44, "neighbours_left_behind": 6, "other_atoms_that_moved_over_1_Å": [], "band": [[0.0, 0.0], [0.2, 0.09], [0.6, 0.34], [0.9, 0.72], [1.4, 1.1], [1.7, 1.28], [2.2, 1.32], [2.4]], "moved_with_spin": false, "rise_in_the_cell's_pressure_from_start_to_top_GPa": 0.08, "estimated_change_at_a_relaxed_volume_eV": {"barrier": 0.0}}, "notes_on_the_results": {"doubts": ["The end lies under 0.05 eV below the top, on the band or in the single points, so the guest may fall straight back."]}}, {"hop": 2, "cell": 2, "between_sites_of": "Ti", "barrier_eV": {"r²SCAN": 0.23, "PBEsol": 0.25, "RPBE": 0.14}, "end_over_start_eV": {"r²SCAN": -0.91, "PBEsol": -0.7, "RPBE": -0.78}, "substitution_energy_eV": {"r²SCAN": 3.4, "PBEsol": 3.32, "RPBE": 3.2}, "binding_to_the_vacancy_eV": {"r²SCAN": -0.26, "PBEsol": -0.28, "RPBE": -0.27}, "activation_over_the_host's_own_atom_eV": {"r²SCAN": -1.09, "PBEsol": -1.27, "RPBE": -1.11}, "barrier_of_the_host's_own_atom_eV": {"r²SCAN": 1.58, "PBEsol": 1.79, "RPBE": 1.52}, "vacancy's_formation_energy_with_no_guest_eV": {"r²SCAN": 2.52, "PBEsol": 2.88, "RPBE": 2.03}, "log10_of_the_hop's_rate_per_s": {"100 °C": {"r²SCAN": 9.7, "PBEsol": 9.5, "RPBE": 10.9, "spread": 1.4}, "400 °C": {"r²SCAN": 11.4, "PBEsol": 11.3, "RPBE": 12.1, "spread": 0.8}}, "in_r²SCAN": {"with_no_vacancy": {"distance_from_the_site_Å": 0.3, "neighbours": {"B": {"count": 2, "shortest_Å": 2.25, "mean_Å": 2.32}, "N": {"count": 3, "shortest_Å": 1.93, "mean_Å": 2.02}, "Ti": {"count": 5, "shortest_Å": 2.99, "mean_Å": 3.14}}, "charge_e": 1.42, "volume_Å³": 10.7, "moment_μB": 0.0}, "at_the_start": {"neighbours": {"B": {"count": 2, "shortest_Å": 2.41, "mean_Å": 2.41}, "N": {"count": 4, "shortest_Å": 1.97, "mean_Å": 2.03}, "Ti": {"count": 3, "shortest_Å": 3.02, "mean_Å": 3.07}}, "charge_e": 1.67, "volume_Å³": 9.6, "moment_μB": 0.0}, "at_the_top": {"neighbours": {"B": {"count": 3, "shortest_Å": 2.3, "mean_Å": 2.4}, "N": {"count": 2, "shortest_Å": 1.89, "mean_Å": 1.9}, "Ti": {"count": 1, "shortest_Å": 3.18, "mean_Å": 3.18}}, "charge_e": 1.5, "volume_Å³": 11.3, "moment_μB": 0.0, "atoms_near": "N -0.39 0.46 -1.79; N -0.77 -0.11 1.75; B 2.25 0.48 0.08; B 0.88 -0.14 -2.27; B 1.38 2.02 0.31; B -0.01 1.07 2.29; N -0.02 -2.46 -0.76; N 0.33 2.17 1.35; N 2.52 -0.55 1.02; B 2.38 0.13 -1.59; Ti -1.74 -1.80 1.97; Ti -1.13 -1.96 -2.40; Ti 0.63 2.32 -2.28; Ti 1.84 -1.10 2.71; N 1.12 0.81 3.22; N 1.52 3.12 -0.69"}, "moving_most_across_the_top": "the guest", "at_the_end": {"neighbours": {"N": {"count": 4, "shortest_Å": 1.89, "mean_Å": 2.04}}, "charge_e": 1.66, "volume_Å³": 10.7, "moment_μB": 0.0}, "jump_Å": 2.11, "neighbours_left_behind": 7, "other_atoms_that_moved_over_1_Å": [], "band": [[0.0, 0.0], [0.2, 0.06], [0.6, 0.2], [1.1, 0.12], [1.6, -0.08], [2.0, -0.75], [2.1, -0.9]], "moved_with_spin": false, "rise_in_the_cell's_pressure_from_start_to_top_GPa": 0.4, "estimated_change_at_a_relaxed_volume_eV": {"barrier": -0.02}}}, {"hop": 3, "cell": 2, "between_sites_of": "Ti", "barrier_eV": {"r²SCAN": 0.2, "PBEsol": 0.11, "RPBE": 0.2}, "end_over_start_eV": {"r²SCAN": -0.32, "PBEsol": -0.29, "RPBE": -0.22}, "substitution_energy_eV": {"r²SCAN": 3.52, "PBEsol": 3.42, "RPBE": 3.32}, "binding_to_the_vacancy_eV": {"r²SCAN": 0.26, "PBEsol": 0.25, "RPBE": 0.3}, "activation_over_the_host's_own_atom_eV": {"r²SCAN": -0.63, "PBEsol": -0.64, "RPBE": -0.68}, "barrier_of_the_host's_own_atom_eV": {"r²SCAN": 0.56, "PBEsol": 0.5, "RPBE": 0.58}, "vacancy's_formation_energy_with_no_guest_eV": {"r²SCAN": 2.94, "PBEsol": 3.47, "RPBE": 2.65}, "log10_of_the_hop's_rate_per_s": {"100 °C": {"r²SCAN": 10.2, "PBEsol": 11.4, "RPBE": 10.2, "spread": 1.2}, "400 °C": {"r²SCAN": 11.7, "PBEsol": 12.3, "RPBE": 11.7, "spread": 0.6}}, "in_r²SCAN": {"with_no_vacancy": {"distance_from_the_site_Å": 0.2, "neighbours": {"B": {"count": 2, "shortest_Å": 2.14, "mean_Å": 2.29}, "N": {"count": 4, "shortest_Å": 2.0, "mean_Å": 2.1}, "Ti": {"count": 7, "shortest_Å": 2.81, "mean_Å": 3.02}}, "volume_Å³": 9.4, "moment_μB": 0.0}, "at_the_start": {"neighbours": {"B": {"count": 2, "shortest_Å": 2.23, "mean_Å": 2.34}, "N": {"count": 3, "shortest_Å": 1.91, "mean_Å": 2.0}, "Ti": {"count": 4, "shortest_Å": 2.83, "mean_Å": 2.97}}, "charge_e": 1.39, "volume_Å³": 9.9, "moment_μB": 0.0}, "at_the_top": {"neighbours": {"B": {"count": 1, "shortest_Å": 2.44, "mean_Å": 2.44}, "N": {"count": 4, "shortest_Å": 1.87, "mean_Å": 2.06}, "Ti": {"count": 3, "shortest_Å": 2.69, "mean_Å": 2.97}}, "charge_e": 1.61, "volume_Å³": 9.5, "moment_μB": 0.0, "cell's_moment_μB": 0.5}, "moving_most_across_the_top": "the guest", "at_the_end": {"neighbours": {"B": {"count": 1, "shortest_Å": 2.42, "mean_Å": 2.42}, "N": {"count": 5, "shortest_Å": 1.9, "mean_Å": 2.07}, "Ti": {"count": 4, "shortest_Å": 2.9, "mean_Å": 3.04}}, "charge_e": 1.69, "volume_Å³": 9.0, "moment_μB": 0.0}, "jump_Å": 1.94, "neighbours_left_behind": 6, "other_atoms_that_moved_over_1_Å": [], "band": [[0.0, 0.0], [0.5, 0.19], [1.0, 0.07], [1.2, -0.12], [1.2, -0.11], [1.4, -0.05], [1.8, -0.16], [1.9, -0.28]], "moved_with_spin": false, "rise_in_the_cell's_pressure_from_start_to_top_GPa": -0.21, "estimated_change_at_a_relaxed_volume_eV": {"barrier": 0.0}}}, {"hop": 4, "cell": 3, "between_sites_of": "Ti", "no_barrier": "The guest hardly rests at its start, as its path rises by under 0.05 eV, on the band or in the single points.", "no_binding": "The pair falls from its start with hardly any barrier, so that is no resting place.", "substitution_energy_eV": {"r²SCAN": 3.83, "PBEsol": 3.81, "RPBE": 3.65}, "barrier_of_the_host's_own_atom_eV": {"r²SCAN": 1.06, "PBEsol": 1.11, "RPBE": 1.04}, "vacancy's_formation_energy_with_no_guest_eV": {"PBEsol": 3.96, "RPBE": 3.14}, "in_r²SCAN": {"with_no_vacancy": {"distance_from_the_site_Å": 0.3, "neighbours": {"B": {"count": 2, "shortest_Å": 2.21, "mean_Å": 2.3}, "N": {"count": 4, "shortest_Å": 2.03, "mean_Å": 2.1}, "Ti": {"count": 6, "shortest_Å": 2.7, "mean_Å": 2.91}}, "charge_e": 1.2, "volume_Å³": 10.0, "moment_μB": 0.0}, "at_the_start": {"neighbours": {"B": {"count": 1, "shortest_Å": 2.36, "mean_Å": 2.36}, "N": {"count": 4, "shortest_Å": 1.89, "mean_Å": 1.98}, "Ti": {"count": 4, "shortest_Å": 2.79, "mean_Å": 2.97}}, "charge_e": 1.61, "volume_Å³": 9.4, "moment_μB": 0.0, "atoms_near": "N -0.94 0.13 -1.63; N -1.20 0.42 1.44; N 1.61 -1.23 -0.24; N 1.49 1.41 -0.16; B -1.04 -0.97 1.88; B 0.56 2.51 -0.44; Ti 1.20 -1.21 -2.21; Ti 0.76 -2.69 1.01; Ti -1.50 2.30 1.28; Ti 3.06 0.13 0.16; B -1.28 -0.74 -2.74; N 0.42 2.71 -1.86; B 1.69 -0.22 2.91; N 0.16 3.31 0.72; Ti 2.06 2.43 1.49; N -0.78 -3.45 -0.07; N 2.75 0.55 2.23"}}}], "run_times": ["r²SCAN relaxations and elastic bands in our DFT code, for a hop into a vacancy, 4 runs (119 atoms): 24 to 37 s each on one H200.", "searches for lower electronic states, and single points in r²SCAN, PBEsol and RPBE, in our DFT code, 6 runs (119 to 120 atoms): 26 to 88 s each on one H200.", "a search for paths on the learned potential PET-MAD-S 1.6, 4 runs (119 atoms): 437 to 509 s each on 4 vCPUs (Intel Xeon).", "r²SCAN relaxations and elastic bands in our DFT code, for a hop into a vacancy, 4 runs (119 atoms): 26 to 31 s each on one H100.", "searches for lower electronic states, and single points in r²SCAN, PBEsol and RPBE, in our DFT code, 9 runs (119 to 120 atoms): 27 to 94 s each on one H100.", "r²SCAN relaxations in our DFT code, of a guest on the host's site, 4 runs (120 atoms): 108 to 180 s each on 8 vCPUs (AMD EPYC 9755, Intel Xeon).", "r²SCAN relaxation of an element's crystal in our DFT code, 2 runs (2 to 4 atoms): 12 to 23 s each on 8 vCPUs (AMD EPYC).", "PBEsol relaxation of an element's crystal in our DFT code, 2 runs (2 to 4 atoms): 8 to 18 s each on 8 vCPUs (AMD EPYC).", "RPBE relaxation of an element's crystal in our DFT code, 2 runs (2 to 4 atoms): 8 to 18 s each on 8 vCPUs (AMD EPYC)."]}